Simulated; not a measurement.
{"formula": "Bi2V3(PO4)6", "space_group": "P1", "property": "relaxed structure and formation energy", "method": {"name": "r²SCAN+U (U = 1 eV on V)", "program": "dft", "known_error": "On oxides and halides with a U in our tests, it missed measured formation enthalpies by 0.03 eV per atom and volumes by 1% on average. Its competing phases and elements may have used any of our builds. Put on one zero, their energies agreed within 0.13 meV per atom in nine of ten, but about one magnetic run in fifty ended in another state."}, "notes": ["A learned potential took the relaxation's first steps, and DFT finished it. No distortion of lower symmetry was looked for, except any that an order of spins or orbitals brings, so the crystal may be unstable against one.", "The values with spin–orbit coupling rest on a further run, with no atom moved and the spins started along c. All the others leave it out. In our tests on four compounds of Pb, formation energies lay 0.12 eV per atom below measured enthalpies on average without the coupling, and 0.03 below with it.", "The hull is built from a list of measured and predicted phases of these elements, in the same method. Most of those were relaxed by a learned potential and then loosely by DFT, which in a few left the potential's cell as it was.", "The energies of the metals with a U, and of O₂, F₂ and Cl₂, each have a shift that is fitted to measured formation enthalpies.", "A label such as Bi1 counts that element's sites, in the structure's order.", "In our tests on oxides, the gap in r²SCAN with a U missed measured ones by 0.5 eV on average, and was about as often too wide as too narrow.", "r²SCAN+U can choose the wrong magnetic order, or give one to a crystal that really has none.", "With a U, an order of the d orbitals can distort a crystal far more than it really does."], "caution": "Some of these results are doubtful; see the notes after them.", "structure": {"cell": {"a": 8.376, "b": 8.407, "c": 8.899, "alpha": 62.23, "beta": 62.16, "gamma": 60.17}, "sites": [["Bi", "1a", 0, 0, 0], ["Bi", "1a", 0.4805, 0.4729, 0.5691], ["V", "1a", 0.1564, 0.1446, 0.5477], ["V", "1a", 0.6448, 0.6329, 0.083], ["V", "1a", 0.842, 0.836, 0.4798], ["P", "1a", 0.0192, 0.4528, 0.7627], ["P", "1a", 0.2285, 0.9282, 0.2634], ["P", "1a", 0.4601, 0.7545, 0.769], ["P", "1a", 0.5787, 0.2228, 0.263], ["P", "1a", 0.7615, 0.0124, 0.7667], ["P", "1a", 0.9431, 0.5786, 0.2568], ["O", "1a", 0.022, 0.3955, 0.3912], ["O", "1a", 0.0807, 0.6579, 0.085], ["O", "1a", 0.094, 0.8073, 0.3446], ["O", "1a", 0.1003, 0.2488, 0.7469], ["O", "1a", 0.1845, 0.0125, 0.4028], ["O", "1a", 0.1862, 0.5078, 0.7264], ["O", "1a", 0.1911, 0.0642, 0.0879], ["O", "1a", 0.2547, 0.8933, 0.761], ["O", "1a", 0.3979, 0.1818, 0.4017], ["O", "1a", 0.4337, 0.7754, 0.2465], ["O", "1a", 0.4853, 0.7087, 0.9469], ["O", "1a", 0.5115, 0.5689, 0.7371], ["O", "1a", 0.5452, 0.4275, 0.248], ["O", "1a", 0.5777, 0.1778, 0.7273], ["O", "1a", 0.5898, 0.8678, 0.6217], ["O", "1a", 0.6499, 0.186, 0.0885], ["O", "1a", 0.716, 0.8652, 0.9472], ["O", "1a", 0.752, 0.0887, 0.3454], ["O", "1a", 0.7935, 0.5494, 0.2229], ["O", "1a", 0.8109, 0.748, 0.3424], ["O", "1a", 0.8699, 0.4629, 0.9437], ["O", "1a", 0.8754, 0.909, 0.6232], ["O", "1a", 0.9025, 0.0916, 0.7506], ["O", "1a", 0.9175, 0.5839, 0.6189]], "relaxed_in": "r²SCAN+U (U = 1 eV on V)", "before_relaxation": {"source": "a calculated one from the Alexandria database", "space_group": "R3", "cell": {"a": 8.584, "c": 22.472}, "sites": [["Bi", "3a", 0, 0, 0], ["Bi", "3a", 0, 0, 0.4811], ["V", "3a", 0, 0, 0.1526], ["V", "3a", 0, 0, 0.6407], ["V", "3a", 0, 0, 0.8399], ["P", "9b", 0.0024, 0.3547, 0.5803], ["P", "9b", 0.0164, 0.7287, 0.7453], ["O", "9b", 0.0029, 0.8259, 0.0819], ["O", "9b", 0.0203, 0.4461, 0.6399], ["O", "9b", 0.021, 0.8133, 0.6842], ["O", "9b", 0.0812, 0.8403, 0.4263], ["O", "9b", 0.0837, 0.8799, 0.7924], ["O", "9b", 0.1499, 0.4678, 0.869], ["O", "9b", 0.1759, 0.4763, 0.2512], ["O", "9b", 0.1998, 0.4603, 0.5526]]}}, "values": {"formation_energy_eV_per_atom": -2.305, "energy_above_hull_meV_per_atom": 68, "band_gap_eV": 0.85, "gap_is_direct": true, "least_direct_gap_eV": 0.85, "density_g_per_cm3": 4.14, "volume_Å3_per_atom": 13.08, "magnetic_order": "ferromagnetic", "kind_of_order_is_decided_in_this_method": false, "net_moment_μB_per_formula_unit": 3.0, "formation_energy_with_spin_orbit_eV_per_atom": -2.275, "band_gap_with_spin_orbit_eV": 0.84, "dimensions_of_bonding": 3, "is_polar": true, "nearest_neighbours_Å": {"P–O": 1.5, "V–O": 1.82, "Bi–O": 2.14}, "neighbours": {"Bi1": "9 O (6 at 2.35 to 2.47 and 3 at 2.99 to 3.02 Å) [2 more O at 3.33 to 3.37 Å]", "Bi2": "6 O (3 at 2.14 to 2.16 and 3 at 2.82 to 3.01 Å) [BiO₃ trigonal pyramid]", "V1": "6 O at 1.92 to 2.18 Å [VO₆ octahedron, uneven bonds, angles 74 to 98°]", "V2": "6 O at 1.83 to 1.98 Å [VO₆ octahedron, angles 83 to 97°]", "V3": "6 O at 1.82 to 1.86 Å [VO₆ octahedron, angles 87 to 93°]", "P1, P2, P3, P4, P5 and P6": "4 O at 1.50 to 1.59 Å", "O1, O5, O9, O11, O15, O17, O21, O22 and O24": "1 P at 1.50 to 1.54 Å and 1 V at 1.82 to 2.01 Å (P–O–V 141 to 173°)", "O2, O7 and O16": "1 P at 1.50 to 1.51 Å and 1 Bi at 2.41 to 2.47 Å (P–O–Bi 113 to 115°)", "O3, O10, O13, O18, O19 and O20": "1 P at 1.54 to 1.59 Å, 1 V at 1.83 to 1.95 Å (P–O–V 133 to 148°) and 1 Bi at 2.82 to 3.02 Å", "O4, O8 and O23": "1 P at 1.54 to 1.55 Å, 1 V at 2.09 to 2.18 Å and 1 Bi at 2.35 to 2.40 Å", "O6, O12 and O14": "1 P at 1.53 to 1.54 Å and 1 Bi at 2.14 to 2.16 Å (P–O–Bi 140 to 142°)"}, "shortest_distances_of_other_pairs_Å": {"Bi–P": 3.33, "Bi–V": 3.39}, "lowest_mixture_of_other_formulas": [{"formula": "BiPO4", "space_group": "P2_1/c", "share_of_atoms": 0.343, "formation_energy_eV_per_atom": -2.187, "structure_is_from": "the Materials Project"}, {"formula": "VP2O7", "space_group": "P-1", "share_of_atoms": 0.286, "formation_energy_eV_per_atom": -2.462, "structure_is_from": "Alexandria"}, {"formula": "VO(PO4)", "space_group": "P4/n", "share_of_atoms": 0.2, "formation_energy_eV_per_atom": -2.397, "structure_is_from": "the Materials Project"}, {"formula": "VPO4", "space_group": "Cmcm", "share_of_atoms": 0.171, "formation_energy_eV_per_atom": -2.574, "structure_is_from": "the Materials Project"}], "energy_above_that_mixture_meV_per_atom": 68}, "notes_on_the_results": {"notes": ["The crystal's relaxation began in space group R3 with 35 atoms in the primitive cell, and didn't keep that symmetry.", "Through its 9 O, Bi1 shares faces with 2 V, edges with 3 P, and corners with 3 P. Through its 6 O, Bi2 shares a face with 1 V, and corners with 6 P. Through its 6 O, each V shares a face with 1 Bi, and corners with 6 P. Through their 4 O, P1, P3 and P5 each share corners with 2 Bi and 3 V. Through their 4 O, P2, P4 and P6 each share an edge with 1 Bi, and corners with 1 Bi and 3 V.", "The formation energy is relative to rhombohedral Bi, V's fitted energy, black P (measured enthalpies usually start from red P or else from white P, which lies higher) and O₂'s fitted energy.", "No other structure of this formula was found to lie lower.", "The magnetic order is undecided, since the lowest states are too close to rank with confidence.", "The gap depends on the order: in r²SCAN+U and on the same k-points, another state, with opposed spins and no net moment, has a gap that is 0.06 eV wider.", "Occupations of the d shells' natural orbitals, out of 1 for each spin, with U = 1 eV on V: V1, majority 0.98 × 2, 0.23, 0.18, 0.15 and minority 0.19, 0.17, 0.10, 0.07 × 2; V2, majority 0.98, 0.33, 0.28, 0.23, 0.22 and minority 0.29, 0.26, 0.17 × 2, 0.10; V3, majority 0.37 × 2, 0.31, 0.26, 0.25 and minority 0.36 × 2, 0.29, 0.25 × 2.", "The electrons with a U may settle in several states, and this is the lowest that a search found in this cell. The orbitals with a U have less symmetry than the starting structure, and the atoms were free to follow.", "The band gap is direct, at a point near k = (0.2, 0.17, 0.25). Both edges of the gap belong to the majority spin. The valence bands are as high at Γ, to within 0.01 eV. Here k is in the reciprocal axes of the conventional cell.", "Spin–orbit coupling changes the gap by at most a third, and on average narrows the direct gaps by under a third of the least one, so the bands are taken not to be inverted by it."]}, "run_times": {"relaxation_and_ground_state": ["The learned potential PET-OMat, first guess at the structure, which DFT may not use (35 atoms): 12 s on 4 vCPUs (AMD EPYC).", "r²SCAN+U single point (35 atoms, 25 k-points, spin-polarised): 32 s on 16 vCPUs (AMD EPYC).", "r²SCAN+U search for the lowest filling of the orbitals, 3 runs (35 atoms, spin-polarised, light settings): from 96 s (8 k-points) to 16 min (9 k-points) on 4 vCPUs (AMD EPYC), summing to 23 min.", "r²SCAN+U single point, 29 runs: from 21 s (35 atoms, 48 k-points, light settings) to 7.3 min (70 atoms, 72 k-points, spin-polarised) on 16 vCPUs (AMD EPYC), summing to 44 min.", "r²SCAN+U relaxation, 7 runs (spin-polarised): from 2.5 min (35 atoms, 48 k-points, 5 steps) to 10 min (70 atoms, 72 k-points, 2 steps) on 16 vCPUs (AMD EPYC), summing to 36 min.", "r²SCAN+U single point with band energies, 3 runs (35 atoms, spin-polarised): from 60 s (3×3×3 k-mesh, bands at 20 k-points) to 4.6 min (144 k-points, bands at 198 k-points) on 16 vCPUs (AMD EPYC), summing to 8.8 min.", "r²SCAN+U+SOC single point with band energies, 2 runs (35 atoms, 3×3×3 k-mesh): 95 s (with a search for the band edges over many further k-points) and 1.8 min (bands at 20 k-points) on 16 vCPUs (AMD EPYC).", "Together these used 26 vCPU-hours."]}}